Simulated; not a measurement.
{"formula": "SrRuAs2", "space_group": "P4/nmm", "property": "Mössbauer parameters", "of": {"nucleus": "99Ru"}, "method": {"name": "r²SCAN", "program": "dft", "known_error": "In our tests its isomer shifts missed 11 measured ones by 0.06 mm/s on average, of a range of 1.9."}, "notes": ["The parameters are for atoms at rest. Velocities are for the γ ray of 89.4 keV. The coupling is eQVzz, for the excited level's tabulated quadrupole moment Q of +231 mb (Stone, IAEA, INDC(NDS)-0833, 2021).", "The isomer shift is against Ru metal, from the density at the nucleus by a straight line that is fitted to the measured shifts of 11 sites. Four of those are complex ions, which we calculated in salts of our own choice. We haven't compared this nucleus's calculated couplings with measured ones."], "values": {"sites": {"Ru": {"isomer_shift_mm_per_s": -0.49, "quadrupole_coupling_mm_per_s": 0.37, "Vzz_1e21_V_per_m2": 4.83, "asymmetry": 0, "Vzz_axis": "along c"}}}, "structure": {"origin_choice": 2, "cell": {"a": 4.072, "c": 10.773}, "sites": [["Sr", "2c", 0.25, 0.25, 0.271], ["Ru", "2a", 0.75, 0.25, 0], ["As", "2b", 0.75, 0.25, 0.5], ["As", "2c", 0.25, 0.25, 0.8779]], "relaxed_in": "r²SCAN", "starting_structure": "a calculated one from the Alexandria database"}, "ground_state": {"method": "r²SCAN", "program": "dft", "energy_above_hull_meV_per_atom": 78, "magnetic_order": "none"}, "notes_on_the_results": {"notes": ["By Löwdin's projections, Ru's d orbitals hold 7.49 electrons, and dxy + dx²−y² − (dxz + dyz)/2 − dz² is −0.22, with z along the axis of Vzz. These counts move charge from anions to cations, so they compare only between sites with like neighbours, and to about 0.03 electron. A positive imbalance makes Vzz more positive, but uneven p orbitals, which aren't counted, often outweigh it."]}, "run_times": {"this_property": ["r²SCAN single point with electric field gradients (8 atoms, 2,250 k-points): 15 s on 16 vCPUs (AMD EPYC).", "r²SCAN single point with electric field gradients (8 atoms, 968 k-points): 20 s on 4 vCPUs (AMD EPYC).", "r²SCAN single point (8 atoms, 486 k-points): 18 s on 4 vCPUs (AMD EPYC).", "Together these used 6.5 vCPU-minutes."]}}